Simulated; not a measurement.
{"formula": "NbO2Cl", "space_group": "Pnma", "property": "one free layer's structure and bands, and the energy to peel it off the crystal", "method": {"name": "r²SCAN+rVV10, with HSE06 for the gap that is marked so", "program": "dft", "known_error": "In our tests its exfoliation energies lay within the wide scatter of measurements for three crystals and 35% under the one measurement for a fourth, the gaps of 11 monolayers were on average a fifth narrower than tunnelling spectra give on a substrate (which itself narrows them), and the ionisation energies of three dichalcogenides were within 0.15 eV of the usual values on a substrate, so that with the narrow gaps their affinities came out 0.4 to 0.6 eV too large, while wide-gap BN's ionisation energy was 1.5 eV too small. Those tests were all without HSE06."}, "notes": ["X lies along the layer's a, and Y along its b.", "The layer's values leave out spin–orbit coupling.", "The shortest contact between the crystal's layers is Cl–Cl.", "The layer was relaxed with about 14 Å of vacuum between its images, keeping its symmetry, and wasn't tested for distortions or unstable vibrations. Its cell is converged to about 0.3% by its stress, with any steps made between relaxations in fixed cells.", "The space group and the ground state are the bulk crystal's, as are the sizes of the errors in the later notes, though their warnings about the method hold for the layer too.", "The remaining notes are on the crystal's structure and ground state.", "The gap in r²SCAN+rVV10 is typically 20 to 30% too narrow, by our tests."], "caution": "Some of these results are doubtful; see the notes after them.", "values": {"exfoliation_energy_meV_per_Å2": 15.4, "exfoliation_energy_meV_per_atom": 27, "layer_band_gap_eV": 2.82, "layer_gap_is_direct": null, "layer_least_direct_gap_eV": 2.87, "layer_least_direct_gap_at": "Γ", "layer_band_gap_hse06_eV": 3.72, "layer_ionisation_energy_eV": 8.53, "layer_electron_affinity_eV": 5.71, "layer_magnetic_order": "none", "layer_thickness_between_outermost_nuclei_Å": 6.68, "layer_strain_when_freed_percent": {"least": -0.2, "greatest": 0.1}, "layer_spacing_in_the_crystal_Å": 9.09, "shortest_contact_between_layers_Å": 3.6}, "structure": {"free_layer": {"layer_group_in_its_standard_setting": "p2_1/m11", "cell": {"a": 3.617, "b": 3.861, "gamma": 90.0}, "columns": ["element", "x", "y", "height_Å"], "atoms": [["Nb", 0.75, 0.4766, -1.447], ["Nb", 0.25, 0.5234, 1.447], ["O", 0.75, 0.0136, -1.641], ["O", 0.25, 0.5414, -0.635], ["O", 0.75, 0.4586, 0.635], ["O", 0.25, 0.9864, 1.641], ["Cl", 0.25, 0.5126, -3.338], ["Cl", 0.75, 0.4874, 3.338]], "relaxed_in": "r²SCAN+rVV10"}, "bulk_crystal": {"cell": {"a": 18.184, "b": 3.625, "c": 3.858}, "sites": [["Nb", "4c", 0.0794, 0.25, 0.0224], ["O", "4c", 0.0906, 0.25, 0.4861], ["O", "4c", 0.4652, 0.25, 0.4579], ["Cl", "4c", 0.3169, 0.25, 0.4867]], "relaxed_in": "r²SCAN+rVV10", "starting_structure": "a calculated one from the Alexandria database"}}, "ground_state": {"method": "r²SCAN+rVV10", "program": "dft", "energy_above_hull_meV_per_atom": 11, "magnetic_order": "none"}, "notes_on_the_results": {"notes": ["The layer's gap comes out indirect, with its valence top at a point 0.7 of the way from Γ to X and its conduction bottom at Γ, but by under 0.1 eV, too little for the method to settle.", "In HSE06, by the DFT code, at the same positions and without spin–orbit coupling, the layer's gap is 3.72 eV, direct or nearly so. The crystal's gap in HSE06 is 3.45 eV."]}, "run_times": {"this_property": ["r²SCAN+rVV10 single point, 5 runs: from 12 s (8 atoms, 42 k-points, cell with vacuum) to 39 s (16 atoms, 84 k-points) on 4 vCPUs (Intel Xeon), summing to 2.0 min.", "r²SCAN+rVV10 relaxation in a fixed cell, 4 runs (8 atoms, 42 k-points, cell with vacuum): from 6 s (7 steps) to 10 s (6 steps) on 16 vCPUs, summing to 28 s.", "r²SCAN+rVV10 single point with band energies (8 atoms, 42 k-points, bands at 86 k-points, cell with vacuum): 9 s on 16 vCPUs (Intel Xeon).", "r²SCAN+rVV10 single point with band energies (8 atoms, 42 k-points, bands at 32 k-points, cell with vacuum): 16 s on 4 vCPUs (Intel Xeon).", "HSE06 single point with band energies, 2 runs: 8 s (8 atoms, 36 k-points, bands at 5 k-points) and 17 s (16 atoms, 50 k-points, bands at 7 k-points) on 16 vCPUs (AMD EPYC).", "Together these used 26 vCPU-minutes."]}}